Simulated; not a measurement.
{"formula": "YRu2Ga2", "space_group": "I4/mmm", "property": "magnetic ground state among collinear orders", "method": {"name": "r²SCAN", "program": "dft", "known_error": "On metals with no moment on V to Ni or in an f shell in our tests, it told rightly whether a magnet has a net moment or is an antiferromagnet in 4 of 7, gave moments to 7 of 18 that have no magnetic order, and made weak magnets' moments several times too large. Its competing phases and elements may have used any of our builds. Put on one zero, their energies agreed within 0.13 meV per atom in nine of ten, but about one magnetic run in fifty ended in another state."}, "notes": ["The moments are spins alone, and a site's is that within a sphere whose radius is about 0.4 of its atom's shortest bond.", "A label such as Ru1 counts that element's sites, in the structure's order.", "r²SCAN can give a metal moments that are too large, or that the real one lacks, and can choose the wrong order."], "caution": "Some of these results are doubtful; see the notes after them.", "structure": {"cell": {"a": 3.971, "c": 22.41}, "sites": [["Y", "4e", 0, 0, 0.1263], ["Ru", "4d", 0, 0.5, 0.25], ["Ru", "4e", 0, 0, 0.4333], ["Ga", "4c", 0, 0.5, 0], ["Ga", "4e", 0, 0, 0.3212]], "relaxed_in": "r²SCAN", "starting_structure": "a calculated one from the Alexandria database"}, "values": {"magnetic_order": "ferromagnetic", "kind_of_order_is_decided_in_this_method": false, "net_moment_μB_per_formula_unit": 0.86, "magnetisation_T": 0.11, "site_moments_μB": {"Y": -0.04, "Ru1": 1.02, "Ru2": -0.09, "Ga2": -0.03}, "spin_polarisation_at_fermi_level_percent": -5, "list_of_orders": [{"order": "parallel spins", "energy_meV_per_magnetic_atom": 0}, {"order": "spins opposed in none of the Ru1–Ru1 pairs at 2.81 Å and all at 11.20 Å", "energy_meV_per_magnetic_atom": 0.0}, {"order": "spins opposed in 1/4 of the Ru1–Ru1 pairs at 2.81 Å and all at 11.20 Å (0.8 μB on Ru)", "energy_meV_per_magnetic_atom": 22}, {"order": "spins opposed in 1/4 of the Ru1–Ru1 pairs at 2.81 Å and none at 11.20 Å (0.8 μB on Ru)", "energy_meV_per_magnetic_atom": 24}]}, "ground_state": {"method": "r²SCAN", "program": "dft", "energy_above_hull_meV_per_atom": 42}, "notes_on_the_results": {"notes": ["By their coarse meshes of k-points, the list's energies can be several meV off.", "The polarisation is averaged over about 0.1 eV, and is negative since it favours the minority spin.", "The magnetic order is undecided, since the lowest states are too close to rank with confidence. One of them has opposed spins and no net moment, and the values are for another.", "No state is clearly lower than this one, of those found from ten collinear starts. The list's distances and energies, per magnetic atom, are from rougher runs with fewer k-points, on the structure relaxed from parallel spins. With the full k-points, and relaxed only where that promised a gain, the best other state lies 0.1 meV per magnetic atom lower. That is so slight that parallel spins are shown by convention. The list leaves out further states, from +55 up. The atoms that count as magnetic here are half of the Ru.", "The ground state leaves out spin–orbit coupling, which is strong on Ru, and can change or remove the moments, and with them the order and any gap."]}}